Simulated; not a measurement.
{"formula": "Y2Ir2Al", "space_group": "C2/c", "property": "Mössbauer parameters", "of": {"nucleus": "193Ir"}, "method": {"name": "r²SCAN", "program": "dft", "known_error": "These runs use's own PAW data, which differ from the ground state's."}, "notes": ["Spin–orbit coupling is left out, which can move the gradients at and beside Ir. In our tests it moved some heavy elements' by next to nothing, and Bi's in Bi₂Se₃ by over half."], "values": {"sites": {"Ir": {"isomer_shift_mm_per_s": 1.58, "quadrupole_splitting_mm_per_s": -6.12, "Vzz_1e21_V_per_m2": -36.6, "asymmetry": 0.73, "Vzz_axis": "towards a neighbouring Ir"}}}, "structure": {"cell": {"a": 10.043, "b": 5.472, "c": 7.62, "beta": 103.46}, "sites": [["Y", "8f", 0.1463, 0.1464, 0.1478], ["Ir", "8f", 0.1337, 0.3576, 0.5072], ["Al", "4e", 0, 0.6186, 0.25]], "relaxed_in": "r²SCAN", "starting_structure": "a calculated one from the Alexandria database"}, "ground_state": {"method": "r²SCAN", "program": "dft", "energy_above_hull_meV_per_atom": 8, "magnetic_order": "none"}, "notes_on_the_results": {"notes": ["The parameters are for atoms at rest. Velocities are for the γ ray of 73 keV. The splitting has the sign of eQVzz, for the ground level's tabulated quadrupole moment Q of +751 mb (Stone, IAEA, INDC(NDS)-0833, 2021).", "By Löwdin's projections in the DFT code, Ir's d orbitals hold 8.17 electrons, and dxy + dx²−y² − (dxz + dyz)/2 − dz² is +0.14, with z along the axis of Vzz. These counts move charge from anions to cations, so they compare only between sites with like neighbours, and to about 0.03 electron. A positive imbalance makes Vzz more positive, but uneven p orbitals, which aren't counted, often outweigh it.", "The isomer shift is against Ir metal, from the density at the nucleus by a straight line that is fitted to the measured shifts of 7 sites. So few sites make the known error itself unsure, and five of them are complex ions, which we calculated in salts of our own choice.", "The remaining notes are on the crystal's structure and ground state.", "The crystal lies 8 meV per atom above another structure of this formula, one from OQMD in space group Immm."]}, "run_times": {"this_property": ["r²SCAN single point with electric field gradients (10 atoms, 1,920 k-points): 97 s on 16 vCPUs (Intel Xeon).", "r²SCAN single point with electric field gradients on a coarser k-mesh as a check (10 atoms, 1,008 k-points): 82 s on 4 vCPUs (Intel Xeon).", "r²SCAN single point (10 atoms, 450 k-points): 14 s on 16 vCPUs (AMD EPYC).", "Together these used 35 vCPU-minutes."]}}